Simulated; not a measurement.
{"formula": "Y2Pt4SnSi3", "space_group": "P-4m2", "property": "orbital make-up of the electronic states", "method": {"name": "r²SCAN, with Löwdin's projections of the states", "program": "our DFT code", "known_error": "In our tests on 61 crystals, our DFT code and VASP agreed within 0.05 eV on a centre and 1 point on a share nine times in ten, but another choice of orbitals often changes a share by 10 to 60% of itself, and typically moves a centre by 0.1 eV, or by 0.3 for an early metal's d and 0.7 for a metal's p."}, "notes": ["Our DFT code projects the states on free atoms' orbitals, made orthogonal by Löwdin's method, and our own script averages over energy, so counts and shares are approximate.", "A shell's centre is the mean energy of the middle 80% of its filled states, over all its element's atoms, and its marks are the means around their 10% and 90% points. Its count includes its share of the bonds, so a formally empty shell has one too.", "Energies are from the Fermi level, and states are counted down to −12 eV, or −17 for Y 4d, Sn 5s, Sn 5p and Si 3p. A shell may have gaps between its marks, so its centre is a mean and needn't be a level. Weight in a distant band can pull a mark far out, and the centre too.", "Densities of states are of both spins, and are converged to about 5%, except beside narrow peaks and in dips. Those at the Fermi level are averaged over about 0.1 eV, so beside a steep edge they take in its tail.", "The rest of the states lies in shells that aren't named, such as most elements' outer s, or in no orbital, as between the atoms. Most metals' empty p shells aren't projected on, so their neighbours' counts and shares take in part of that weight.", "The d shell of Y is wide enough to take in part of the neighbours' states, so its weight in the filled states and at the Fermi level can be too high.", "These states are calculated without spin–orbit coupling, which would split Pt 5d and Sn 5p."], "values": {"filled_shells": {"Y 4d": {"electrons_per_atom": 2.1, "centre_eV": -2.89, "lower_mark_eV": -7.9, "upper_mark_eV": -0.3}, "Pt 5d": {"electrons_per_atom": 9.0, "centre_eV": -4.34, "lower_mark_eV": -6.4, "upper_mark_eV": -2.2}, "Sn 5s": {"electrons_per_atom": 1.3, "centre_eV": -8.66, "lower_mark_eV": -11.6, "upper_mark_eV": -2.6}, "Sn 5p": {"electrons_per_atom": 2.7, "centre_eV": -4.42, "lower_mark_eV": -8.9, "upper_mark_eV": -0.9}, "Si 3p": {"electrons_per_atom": 2.9, "centre_eV": -4.28, "lower_mark_eV": -7.3, "upper_mark_eV": -0.8}}, "states_at_the_fermi_level_per_eV_per_atom": 0.51, "mean_states_per_eV_per_atom_in_ranges_from_the_fermi_level": {"−1.5 to 0 eV": 0.46, "−0.3 to 0 eV": 0.55, "0 to 0.3 eV": 0.5, "0 to 1.5 eV": 0.37}, "shares_at_the_fermi_level_percent": {"Pt 5d": 29, "Y 4d": 29, "Si 3p": 22, "Sn 5p": 5, "Sn 5s": 2, "the rest": 13}, "states_at_the_fermi_level_per_eV_per_atom_of_its_element": {"Y 4d": 0.74, "Pt 5d": 0.37, "Sn 5s": 0.091, "Sn 5p": 0.23, "Si 3p": 0.38}}, "structure": {"cell": {"a": 4.159, "c": 10.524}, "sites": [["Y", "2g", 0, 0.5, 0.2354], ["Pt", "1a", 0, 0, 0], ["Pt", "1b", 0.5, 0.5, 0], ["Pt", "2g", 0, 0.5, 0.6502], ["Sn", "1c", 0.5, 0.5, 0.5], ["Si", "1d", 0, 0, 0.5], ["Si", "2g", 0, 0.5, 0.873]], "relaxed_in": "r²SCAN", "starting_structure": "a calculated one from the Alexandria database"}, "ground_state": {"method": "r²SCAN", "program": "our DFT code", "energy_above_hull_meV_per_atom": 67, "magnetic_order": "none"}, "notes_on_the_results": {"notes": ["Within 1.5 eV of the Fermi level the density of states, per eV and atom and averaged over about 0.1 eV, is highest (0.62) at −1.20 eV. Within 1.5 eV of the Fermi level it is lowest (0.28) at the upper end of that range."]}, "run_times": {"this_property": ["Our DFT code, r²SCAN single point with density of states (10 atoms, 324 k-points, 1,792-point k-mesh for the density of states): 32 s on 16 vCPUs (AMD EPYC)."]}}